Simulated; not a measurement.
{"formula": "Ba2Au5Ga3", "space_group": "P-4m2", "property": "optical response and colour of a metal", "method": {"name": "r²SCAN", "program": "dft", "known_error": "In our tests on 21 metals, its reflectance near 633 nm missed the measured one by 4 percentage points in the median, but by 19 to 28 in copper, TiN and AuAl₂, and in an earlier test by 38 in VN."}, "notes": ["The spectrum is that of independent particles, without local fields or spin–orbit coupling. The free electrons' damping isn't calculated, but taken as 0.1 eV. The transitions between bands are smeared by 0.1 eV, and their lifetimes, which would smooth peaks and dips, are left out.", "A reflectance is a flat surface's at normal incidence, and the colour is that of its mirror reflection in daylight. They and ε are means over polarisations. The film is free-standing and has that mean ε, and the sunlight is AM1.5G. The sphere is far smaller than the wavelength, and a value for a range is a mean over photon energy.", "r²SCAN puts the filled d bands of Au too high, so any transitions from them begin too low, in a true metal by some tenths of an eV.", "The lowest plasmon is taken as the first energy at which ε₁ rises through zero with an ε₂ under 2, or under 5 if that zero is sharp. The strongest peak of energy loss can lie far higher. Over 8 eV ε₁ often grazes zero, so the plasmon can be many eV wide, and another zero could have counted. Its energy hasn't been tested against measurement."], "structure": {"cell": {"a": 4.585, "c": 11.082}, "sites": [["Ba", "2g", 0, 0.5, 0.2413], ["Au", "1a", 0, 0, 0], ["Au", "1b", 0.5, 0.5, 0], ["Au", "1c", 0.5, 0.5, 0.5], ["Au", "2g", 0, 0.5, 0.8484], ["Ga", "1d", 0, 0, 0.5], ["Ga", "2g", 0, 0.5, 0.6191]], "relaxed_in": "r²SCAN", "starting_structure": "a calculated one from the Alexandria database"}, "values": {"unscreened_plasma_energy_of_free_electrons_eV": 4.1, "least_unscreened_plasma_energy_over_polarisations_eV": 2.54, "polarisation_of_plasmon_and_onset": "across c", "lowest_plasmon_eV": 9.44, "interband_onset_eV": null, "reflectance_percent": {"450 nm": 56, "550 nm": 60, "633 nm": 66, "650 nm": 66}, "permittivity_at_633_nm": {"ε1": -11, "ε2": 17}, "interband_ε2": {"0.5 eV": 47, "0.75 eV": 43, "1 eV": 38, "1.25 eV": 32, "1.5 eV": 32, "2 eV": 15, "3 eV": 6.9, "5 eV": 6.2}, "plasmonic_quality_−ε1/ε2_at_633_nm": 0.63, "colour_CIELAB": {"L*": 82, "a*": 2, "b*": 5, "C*": 6}, "sunlight_absorbed_by_an_opaque_piece_percent": 37, "daylight_through_a_10_nm_film_percent": 31, "width_of_hyperbolic_range_eV": 0.0, "absorption_of_a_small_sphere_in_water_um2_per_um3": {"400 to 700 nm": 25, "700 to 1350 nm": 4.5}, "mean_interband_ε2_from_800_to_2500_nm": 38}, "ground_state": {"method": "r²SCAN", "program": "dft", "energy_above_hull_meV_per_atom": 53, "magnetic_order": "none"}, "notes_on_the_results": {"notes": ["The free electrons' plasma energy is 4.10 eV (4.7 across c and 2.5 along c). The plasmon is given for light polarised across c, where the crystal conducts best. With the transitions between bands, the lowest plasmon lies at 9.44 eV, where that polarisation's ε₁ rises through zero and ε₂, with the free electrons' part, is 1.8.", "Up to 8 eV, the mean ε₂ of the transitions between bands has a local peak of 8.0 at 3.6 eV. For light polarised across c, the ε₂ of the transitions between bands is already over 1 at 0.3 eV, the lowest energy that is looked at, so no onset is given. A clear window, in which it stays under 1 just above the plasmon, is looked for only where the plasmon lies under 5 eV.", "At 633 nm, depending on the polarisation, it reflects 67% across c and 64% along c, a contrast of 3 points.", "Between 0.5 and 5 eV, a small sphere of it in water absorbs with its most prominent peak at 3.17 eV, where its cross-section for each volume is 49 μm² per μm³ and ε is −0.83 + 4.8i for the polarisation that absorbs most. By 5 eV that cross-section has risen further, to 75. The sphere's plasmon needs ε₁ near −3.5 and a small ε₂.", "From 3.26 eV to 4.83 eV, ε₁ is negative for one polarisation and positive for another, and that is the widest of several such stretches. But to count as hyperbolic it has to be larger in size than ε₂ in both, and no such range is 0.05 eV wide. Within that stretch it comes nearest at 4.27 eV, where ε is −2.2 + 5.7i across c and 2.8 + 7.3i along c.", "The remaining notes are on the crystal's structure and ground state.", "Another structure of this formula, one from Alexandria in space group Ibam, lies 40 meV per atom below the crystal."]}, "run_times": {"this_property": ["r²SCAN single point with independent-particle optics (10 atoms, 256 k-points, 128-point k-mesh for the optics, 156 bands, k·p interpolation between the k-points): 4.1 min on 4 vCPUs (Intel Xeon)."]}}